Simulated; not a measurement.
{"formula": "KH2SI", "space_group": "Pmma", "property": "Bader charges", "method": {"name": "r²SCAN+rVV10, with Bader's analysis of the density", "program": "our DFT code", "known_error": "In our tests on over 100 crystals, our DFT code's and VASP's mean charges of an element differed by 0.01 e in the median, and by about 0.3 e at most, in perchlorates, where our DFT code's match a calculation with all the electrons."}, "notes": ["A Bader charge is not an oxidation state: in a salt it's usually smaller, and in an alloy it also counts how the atoms share the space.", "Our own script averages the atoms' charges, and gives any maximum of the density on a bond between two like atoms of a non-metal or metalloid to those atoms.", "The values leave out spin–orbit coupling.", "The remaining notes are on the crystal's structure and ground state.", "The gap in r²SCAN+rVV10 is typically 20 to 30% too narrow, by our tests.", "With spin–orbit coupling a gap in r²SCAN+rVV10 is usually too narrow, so it needn't be nearer the real one than the gap without."], "values": {"mean_charges_e": {"K": 0.84, "H": 0.04, "S": -0.16, "I": -0.77}, "mean_basin_volumes_Å3": {"K": 23.1, "H": 7.0, "S": 34.3, "I": 58.5}}, "structure": {"cell": {"a": 9.267, "b": 4.915, "c": 6.459}, "sites": [["K", "2a", 0, 0, 0], ["H", "4k", 0.25, 0.1989, 0.5043], ["S", "2e", 0.25, 0, 0.3591], ["I", "2f", 0.25, 0.5, 0.8665]], "relaxed_in": "r²SCAN+rVV10", "starting_structure": "a calculated one, made by putting other elements into a structure from the Materials Project or the Crystallography Open Database and relaxing it with the learned potential PET-OMat"}, "ground_state": {"method": "r²SCAN+rVV10", "program": "our DFT code", "energy_above_hull_meV_per_atom": 37, "magnetic_order": "none"}, "notes_on_the_results": {"notes": ["The basins leave out 12% of the cell, where the density is under 0.001 electrons per bohr³."]}, "run_times": {"this_property": ["Our DFT code, r²SCAN+rVV10 single point with Bader charges (10 atoms, 120 k-points): 30 s on 4 vCPUs (Intel Xeon)."]}}